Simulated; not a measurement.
{"material": "amorphous SiO₂/largely crystalline HfO₂ with an oxide layer of 50% Ga and 50% In", "family": "dipole layers between amorphous silica and largely crystalline hafnia", "design": {"dopant": "Ga", "codopant": "In", "share": 50}, "added_cations_1e14_per_cm2": {"Ga": 3.63, "In": 3.63}, "method": "Learned potentials made this structure. NEP89 quenched the two films, and PET-MAD relaxed them, and then, with every mass set to 25 u, melted the middle of the stack at 5000 K, held it at 3200 K for 4.5 ps, cooled it to 1400 K in 9 ps and then to 100 K, and relaxed it. r²SCAN at 500 eV (PAW, Γ point, dipole correction) then relaxed it for up to 12 steps, towards 0.12 eV/Å. Atoms tagged 0 stayed where the potentials put them, and those tagged 2 moved as one body. The undoped stacks' and crystalline oxides' values were calculated beforehand in the DFT code, with the same PAW files. A threshold shift is the vacuum step of a blank, which is the same stack with a layer of HfO₂, less this stack's.", "check_against_measurements": "This method missed its check: for six elements, differences between mean shifts were 0.32 V off, where 0.25 was allowed and predicting no change gives 0.44. That supports a large change's direction, and not its size. The other quantities are unchecked. No measured shift was compared for Ga. No measured shift was compared for In.", "limits": "There is no silicon channel, gate metal or fixed charge, and the layer was put at the interface by hand. The potentials have no explicit long-range electrostatics. PET-MAD's energies favour large dipoles more than r²SCAN's do, so it probably exaggerates differences between layers. The slab's free faces can set its gap. The melt's height is fixed by an assumed volume for each oxide, which the added thickness mostly repeats.", "note": "This is one small glass. Its step scatters from glass to glass by 0.6 to 1.2 V, depending on the layer, so only the mean of many is a prediction. A state's shares are as the DFT code divides it among the atoms, and another division would give other shares.", "zero_of_the_shifts": "The blank only adds HfO₂ to HfO₂, which should shift nothing, yet its vacuum step lies 0.26 ± 0.05 V from that of the stack with no layer, for an unknown cause. So the zero of these shifts is unsure by about that much, and those from the blank were mostly more negative than the measured ones. This layer's mean shift is negative from the blank and positive from the stack with no layer, so the calculation doesn't show which way it moves a threshold.", "threshold_shift_of_all_cells_V": {"mean": -0.091, "standard_error": 0.069, "cells": 128, "mean_from_the_stack_with_no_layer": 0.173}, "r2SCAN": {"vacuum_step_hafnia_less_silica_eV": -2.157, "slab_gap_eV": 3.488, "highest_filled_state_shares": {"O": 0.96, "Si": 0.03, "Hf": 0.0, "In": 0.01, "Ga": 0.0}, "lowest_empty_state_shares": {"O": 0.56, "Si": 0.03, "Hf": 0.04, "In": 0.32, "Ga": 0.05}, "threshold_shift_V": 0.862, "largest_force_left_eV_per_angstrom": 1.26, "dopants": {"Ga": {"effective_coordination_number": 3.79, "oxygen_bond_angstrom": 1.852, "share_of_its_oxygens_on_Si": 0.4, "share_of_its_oxygens_on_Hf": 0.53}, "In": {"effective_coordination_number": 4.27, "oxygen_bond_angstrom": 2.079, "share_of_its_oxygens_on_Si": 0.47, "share_of_its_oxygens_on_Hf": 0.47}}, "Si_O_Si_bridges": 41, "oxygens_on_one_Si": 14, "O_O_bonds": 0}, "structure_from_the_learned_potentials": {"cell_angstrom": [10.5, 10.5, 29.0], "elements": "O O Si O O O O Si O O O Si O O O Si O Si Si O O O O O O O Si O Si Si O O O Si O O Si O Si O Si O O O O Si O O Si O Si O O O O Si O O Si O O Si Si O O Si Si O Si Si O O O O Hf O O O O O O O O O Hf Hf O Hf Hf O O Hf O Hf O O O Hf O Hf Hf O O O O O O Hf Hf O O O Hf Hf O O Hf O Hf O O Hf O O O Hf O O O O Hf Hf O Hf O O O Hf O O O O Hf Hf In In Ga O O O O O O O O O Ga In O Ga O In O Ga", "tags": "10001001100001100100101100100110101011111001100111110011100001001111001122121112221222121112211211212121222122111212121122221221111222112111212111111111111111111111", "positions_angstrom": [[6.33, 9.216, 9.939], [10.329, 9.98, 5.531], [3.38, 1.358, 6.234], [6.757, 5.049, 8.428], [0.932, 9.29, 9.89], [6.169, 8.656, 5.731], [4.841, 9.188, 7.913], [2.236, 9.179, 10.86], [7.406, 5.789, 12.481], [3.032, 5.545, 5.306], [8.821, 7.913, 5.607], [7.364, 7.682, 6.274], [7.902, 3.769, 6.459], [8.01, 7.253, 10.352], [2.658, 2.645, 10.174], [0.332, 0.782, 6.349], [10.494, 8.426, 7.639], [3.927, 2.18, 9.275], [10.331, 9.633, 8.728], [9.469, 2.91, 8.455], [7.1, 2.958, 9.889], [4.723, 3.605, 9.055], [4.766, 6.536, 13.005], [4.748, 0.854, 9.827], [10.488, 4.592, 6.751], [1.016, 7.548, 5.34], [8.712, 3.198, 9.876], [3.54, 8.05, 5.968], [9.413, 3.357, 6.894], [5.136, 7.196, 14.571], [7.328, 3.699, 15.424], [0.295, 0.471, 7.953], [8.832, 4.738, 10.39], [10.304, 8.426, 6.009], [2.32, 0.028, 11.746], [1.853, 0.997, 5.914], [10.104, 2.632, 12.268], [4.143, 6.491, 15.593], [1.86, 4.014, 10.616], [0.197, 1.429, 13.13], [6.1, 9.928, 15.156], [9.912, 2.078, 6.027], [6.963, 6.157, 5.971], [5.665, 5.164, 10.821], [1.092, 4.634, 9.295], [3.625, 4.202, 6.072], [1.872, 6.428, 7.471], [2.089, 8.028, 12.015], [7.647, 8.459, 9.362], [3.639, 8.957, 10.097], [6.084, 4.197, 9.611], [9.356, 2.144, 10.916], [3.558, 1.579, 7.841], [3.666, 2.724, 5.382], [5.418, 3.982, 13.178], [4.884, 9.755, 9.438], [0.787, 3.622, 11.773], [4.324, 0.111, 5.767], [2.386, 6.914, 5.988], [5.187, 4.408, 6.44], [7.48, 7.823, 7.874], [8.545, 6.06, 11.305], [4.714, 9.126, 6.312], [2.556, 3.998, 7.295], [9.798, 2.605, 15.559], [8.878, 3.637, 14.788], [5.851, 5.315, 12.413], [2.839, 5.105, 11.283], [6.7, 4.818, 6.817], [1.29, 4.928, 7.707], [9.901, 6.484, 12.007], [8.829, 9.594, 9.31], [6.475, 5.705, 23.63], [1.225, 8.459, 21.869], [3.216, 3.38, 18.091], [1.217, 5.732, 21.678], [10.206, 7.004, 19.122], [3.572, 2.856, 15.996], [8.108, 7.294, 17.799], [4.729, 8.461, 21.857], [4.727, 0.486, 21.672], [6.475, 0.455, 23.625], [9.39, 7.792, 15.691], [2.972, 5.707, 23.624], [9.978, 9.579, 22.167], [8.223, 1.742, 23.262], [2.99, 4.558, 19.967], [8.224, 6.991, 23.259], [1.346, 0.846, 19.53], [3.057, 2.017, 19.636], [1.126, 1.986, 17.849], [4.725, 1.744, 23.256], [4.724, 3.21, 21.867], [4.689, 0.802, 19.5], [6.27, 9.89, 19.889], [9.975, 8.144, 23.694], [6.41, 9.528, 16.69], [8.142, 0.767, 19.598], [6.473, 8.146, 23.681], [4.683, 6.099, 19.552], [4.725, 6.996, 23.251], [8.57, 9.497, 18.799], [6.473, 2.896, 23.691], [3.728, 10.442, 17.672], [1.221, 3.207, 21.866], [9.972, 5.702, 23.63], [8.231, 8.456, 21.869], [9.991, 8.486, 17.64], [9.97, 4.326, 22.159], [9.971, 2.894, 23.687], [6.585, 4.542, 20.055], [9.973, 4.627, 20.044], [8.329, 5.91, 19.505], [2.971, 4.327, 22.159], [9.992, 1.224, 19.973], [2.978, 8.146, 23.681], [2.813, 8.673, 18.34], [9.978, 0.454, 23.638], [1.353, 10.427, 13.429], [2.734, 7.065, 19.607], [2.972, 2.895, 23.686], [2.978, 9.578, 22.156], [8.23, 0.48, 21.682], [4.726, 5.731, 21.674], [6.64, 6.808, 14.879], [1.223, 1.742, 23.258], [2.979, 0.454, 23.623], [4.702, 7.77, 18.244], [7.96, 4.775, 17.887], [6.552, 7.018, 19.814], [6.614, 3.322, 18.453], [6.475, 4.327, 22.161], [8.221, 3.203, 21.867], [1.222, 6.993, 23.258], [8.247, 1.983, 17.972], [5.002, 2.164, 17.945], [8.222, 5.73, 21.678], [1.191, 5.657, 19.528], [6.463, 1.912, 19.927], [3.083, 9.899, 20.043], [1.22, 0.484, 21.678], [4.846, 4.694, 18.085], [6.481, 9.579, 22.156], [6.625, 8.544, 18.406], [10.249, 6.922, 13.902], [5.42, 3.023, 14.929], [9.939, 1.656, 17.052], [2.378, 0.192, 15.026], [8.975, 3.366, 13.192], [1.505, 7.795, 17.014], [10.372, 9.107, 13.699], [9.444, 5.178, 15.018], [9.823, 10.33, 16.49], [0.924, 9.591, 18.679], [7.488, 10.08, 14.352], [1.701, 6.159, 14.041], [2.735, 6.406, 12.489], [2.223, 6.108, 16.012], [5.275, 0.878, 15.134], [9.095, 9.561, 14.96], [5.051, 8.832, 14.5], [7.923, 5.997, 16.156], [1.84, 4.907, 17.646], [3.6, 0.929, 16.085]]}, "structure_after_r2SCAN": {"cell_angstrom": [10.5, 10.5, 29.0], "elements": "O O Si O O O O Si O O O Si O O O Si O Si Si O O O O O O O Si O Si Si O O O Si O O Si O Si O Si O O O O Si O O Si O Si O O O O Si O O Si O O Si Si O O Si Si O Si Si O O O O Hf O O O O O O O O O Hf Hf O Hf Hf O O Hf O Hf O O O Hf O Hf Hf O O O O O O Hf Hf O O O Hf Hf O O Hf O Hf O O Hf O O O Hf O O O O Hf Hf O Hf O O O Hf O O O O Hf Hf In In Ga O O O O O O O O O Ga In O Ga O In O Ga", "tags": "10001001100001100100101100100110101011111001100111110011100001001111001122121112221222121112211211212121222122111212121122221221111222112111212111111111111111111111", "positions_angstrom": [[6.338, 9.2, 9.947], [10.329, 9.98, 5.531], [3.38, 1.358, 6.234], [6.757, 5.049, 8.428], [0.932, 9.33, 9.905], [6.169, 8.656, 5.731], [4.841, 9.188, 7.913], [2.266, 9.131, 10.816], [7.541, 5.91, 12.504], [3.032, 5.545, 5.306], [8.821, 7.913, 5.607], [7.364, 7.682, 6.274], [7.902, 3.769, 6.459], [8.078, 7.28, 10.327], [2.668, 2.63, 10.172], [0.332, 0.782, 6.349], [10.494, 8.426, 7.639], [3.94, 2.166, 9.272], [10.331, 9.633, 8.728], [9.469, 2.91, 8.455], [7.137, 2.97, 9.913], [4.723, 3.605, 9.055], [4.932, 6.591, 13.001], [4.757, 0.837, 9.821], [10.488, 4.592, 6.751], [1.016, 7.548, 5.34], [8.75, 3.221, 9.893], [3.54, 8.05, 5.968], [9.413, 3.357, 6.894], [5.385, 7.398, 14.483], [7.755, 3.559, 15.587], [0.295, 0.471, 7.953], [8.878, 4.764, 10.412], [10.304, 8.426, 6.009], [2.537, -0.022, 11.695], [1.853, 0.997, 5.914], [10.226, 2.698, 12.274], [4.039, 7.577, 15.404], [1.936, 4.04, 10.589], [0.423, 1.521, 13.109], [6.672, 10.099, 15.004], [9.912, 2.078, 6.027], [6.963, 6.157, 5.971], [5.781, 5.183, 10.835], [1.118, 4.646, 9.298], [3.625, 4.202, 6.072], [1.872, 6.428, 7.471], [2.133, 7.913, 11.896], [7.66, 8.473, 9.348], [3.655, 8.894, 10.036], [6.101, 4.191, 9.612], [9.438, 2.204, 10.947], [3.558, 1.579, 7.841], [3.666, 2.724, 5.382], [5.632, 4.037, 13.192], [4.896, 9.736, 9.433], [0.874, 3.721, 11.776], [4.324, 0.111, 5.767], [2.386, 6.914, 5.988], [5.187, 4.408, 6.44], [7.48, 7.823, 7.874], [8.653, 6.12, 11.286], [4.714, 9.126, 6.312], [2.556, 3.998, 7.295], [10.434, 2.989, 15.551], [9.234, 3.766, 14.836], [6.019, 5.371, 12.417], [2.999, 5.079, 11.207], [6.7, 4.818, 6.817], [1.29, 4.928, 7.707], [10.027, 6.561, 11.933], [8.823, 9.624, 9.286], [7.038, 5.802, 23.482], [1.788, 8.556, 21.721], [3.726, 3.495, 17.982], [1.78, 5.828, 21.53], [10.682, 7.191, 19.139], [3.997, 2.947, 15.913], [8.653, 7.457, 17.716], [5.292, 8.558, 21.709], [5.291, 0.583, 21.524], [7.039, 0.552, 23.477], [9.733, 7.992, 15.552], [3.536, 5.803, 23.476], [10.541, 9.676, 22.019], [8.787, 1.839, 23.114], [3.522, 4.698, 19.838], [8.787, 7.088, 23.111], [1.928, 0.955, 19.402], [3.634, 2.137, 19.543], [1.749, 2.11, 17.724], [5.288, 1.841, 23.108], [5.287, 3.306, 21.719], [5.249, 0.931, 19.348], [6.808, 10.023, 19.761], [10.538, 8.241, 23.546], [6.956, 9.572, 16.516], [8.717, 0.94, 19.472], [7.036, 8.243, 23.533], [5.214, 6.205, 19.41], [5.288, 7.093, 23.103], [9.093, 9.654, 18.722], [7.036, 2.993, 23.543], [4.272, 10.547, 17.563], [1.784, 3.304, 21.718], [10.535, 5.799, 23.482], [8.794, 8.553, 21.721], [10.492, 8.637, 17.564], [10.534, 4.423, 22.011], [10.535, 2.991, 23.539], [7.149, 4.638, 19.88], [10.527, 4.74, 19.89], [8.858, 6.023, 19.375], [3.535, 4.424, 22.011], [10.581, 1.369, 19.832], [3.542, 8.242, 23.532], [3.339, 8.75, 18.154], [10.542, 0.55, 23.49], [1.707, 10.633, 13.41], [3.278, 7.203, 19.467], [3.536, 2.992, 23.538], [3.541, 9.675, 22.008], [8.794, 0.577, 21.533], [5.289, 5.828, 21.526], [6.468, 6.372, 15.131], [1.786, 1.839, 23.11], [3.543, 0.551, 23.475], [5.248, 7.868, 18.124], [8.459, 4.987, 17.705], [7.09, 7.144, 19.694], [7.194, 3.45, 18.212], [7.038, 4.424, 22.013], [8.785, 3.3, 21.719], [1.785, 7.09, 23.11], [8.865, 2.156, 17.853], [5.538, 2.298, 17.783], [8.786, 5.827, 21.53], [1.704, 5.836, 19.394], [7.02, 2.043, 19.73], [3.638, 9.983, 19.888], [1.784, 0.581, 21.53], [5.336, 4.85, 17.913], [7.045, 9.676, 22.008], [7.139, 8.673, 18.31], [10.619, 7.08, 13.741], [5.871, 3.086, 14.91], [10.544, 1.869, 16.932], [2.805, 0.311, 14.974], [9.124, 3.369, 13.264], [1.843, 7.783, 17.031], [10.824, 9.247, 13.632], [9.611, 5.374, 14.845], [10.377, 10.524, 16.411], [1.478, 9.715, 18.551], [8.066, 10.493, 14.299], [1.968, 6.116, 13.962], [2.962, 6.397, 12.396], [2.577, 6.18, 15.896], [5.711, 0.944, 15.034], [9.59, 9.79, 14.903], [5.928, 8.902, 14.14], [8.247, 6.314, 16.023], [2.334, 5.008, 17.543], [4.052, 1.029, 16.003]]}, "run_times": ["melt and quench of 2 cells with the learned potential PET-MAD, 64 runs (164 atoms): 2,065 to 4,685 s each on 4 vCPUs (AMD EPYC, Intel Xeon).", "r²SCAN relaxation, 128 runs (164 atoms): 97 to 764 s each on 16 vCPUs (AMD EPYC, Intel Xeon).", "HSE06 single point, 4 runs (164 atoms): 404 to 773 s each on 16 vCPUs (AMD EPYC, Intel Xeon)."]}